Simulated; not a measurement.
{"formula": "HoNiP", "space_group": "P6_3/mmc", "property": "electric field gradients and quadrupole couplings", "method": {"name": "r²SCAN", "program": "our DFT code", "known_error": "In our tests on 74 crystals, 83 quadrupole couplings of various elements lay typically 10% from the measured ones, and within 25% four times in five, though small ones can be far off."}, "notes": ["The gradients are for atoms at rest. Vzz is the tensor's principal value of largest size. A coupling is the size of eQVzz/h, for the isotope's tabulated quadrupole moment Q (Stone, IAEA, INDC(NDS)-0833, 2021). A site's number counts its element's sites in the structure's order.", "The gradient at Ni is less sure than the known error says. In our repeats of gradients over 0.3 × 10²¹ V/m² that passed our other checks, our DFT code's and VASP's sizes differed by over a quarter at 17 of 48 sites of Ni and 12 of 44 of Ir, against 4% of all others.", "In our tests on five metals of lanthanides with 4f in the core, each relaxed in both codes, our DFT code's and VASP's gradients at atoms other than the lanthanide and Pt differed by up to a quarter, and small ones and their asymmetries by more.", "Any hyperfine field from the 4f moments of Ho is left out.", "The remaining notes are on the crystal's structure and ground state.", "Ho is calculated as trivalent, with its 4f electrons held in the core, so their moment and levels are left out. Its PAW file is pslibrary's, regenerated with an added f projector that was set by agreement with VASP."], "caution": "Some of these results are doubtful; see the notes after them.", "structure": {"cell": {"a": 3.863, "c": 15.318}, "sites": [["Ho", "2a", 0, 0, 0], ["Ho", "2b", 0, 0, 0.25], ["Ni", "4f", "1/3", "2/3", 0.1288], ["P", "4f", "1/3", "2/3", 0.6227]], "relaxed_in": "r²SCAN", "starting_structure": "a calculated one from the Open Quantum Materials Database"}, "values": {"sites": {"Ho1": {"Vzz_1e21_V_per_m2": null}, "Ho2": {"Vzz_1e21_V_per_m2": null}, "Ni": {"Vzz_1e21_V_per_m2": 5.31, "asymmetry": 0.0, "Vzz_axis": "along c", "isotope": "61Ni", "quadrupole_coupling_size_MHz": 20.8, "highest_NQR_line_MHz": 10.4}, "P": {"Vzz_1e21_V_per_m2": -0.34, "asymmetry": 0.0}}}, "ground_state": {"method": "r²SCAN", "program": "our DFT code", "energy_above_hull_meV_per_atom": 0, "magnetic_order_without_4f_moments": "none"}, "notes_on_the_results": {"notes": ["In 10²¹ V/m², Vzz comes out as −2.08 (asymmetry 0.00) at Ho1 and +0.4 (asymmetry 0.00) at Ho2. That isn't given as a value, since the 4f electrons are frozen as a round shell, which leaves out their own gradient.", "By Löwdin's projections, Ni's d orbitals hold 8.90 electrons, and dxy + dx²−y² − (dxz + dyz)/2 − dz² is −0.08, with z along the axis of Vzz. These counts move charge from anions to cations, so they compare only between sites with like neighbours, and to about 0.03 electron. A positive imbalance makes Vzz more positive, but uneven p orbitals, which aren't counted, often outweigh it.", "At P, a coarser mesh of k-points may change the gradient by up to a quarter, or by 0.04 × 10²¹ V/m² where it is small."]}, "run_times": {"this_property": ["Our DFT code, r²SCAN single point with electric field gradients (12 atoms, 1,445 k-points): 12 s on 16 vCPUs (AMD EPYC).", "Our DFT code, r²SCAN single point with electric field gradients (12 atoms, 676 k-points): 25 s on 4 vCPUs (AMD EPYC).", "Our DFT code, r²SCAN single point (12 atoms, 676 k-points): 34 s on 4 vCPUs (AMD EPYC).", "Together these used 7.1 vCPU-minutes."]}}